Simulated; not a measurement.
{"formula": "LaPd2P2", "space_group": "I4/mmm", "property": "Bader charges", "method": {"name": "r²SCAN, with Bader's analysis of the density", "program": "our DFT code", "known_error": "In our tests on over 100 crystals, our DFT code's and VASP's mean charges of an element differed by 0.01 e in the median, and by about 0.3 e at most, in perchlorates, where our DFT code's match a calculation with all the electrons."}, "notes": ["A Bader charge is not an oxidation state: in a salt it's usually smaller, and in an alloy it also counts how the atoms share the space.", "Our own script averages the atoms' charges, and gives any maximum of the density on a bond between two like atoms of a non-metal or metalloid to those atoms.", "Electrons between the atoms, as in an electride, count as an atom's unless the density has a maximum there."], "caution": "The crystal's structure or ground state is in some doubt; see the notes after the results.", "values": {"mean_charges_e": {"La": 1.62, "Pd": -0.26, "P": -0.55}, "mean_basin_volumes_Å3": {"La": 20.0, "Pd": 17.0, "P": 17.1}}, "structure": {"cell": {"a": 4.215, "c": 9.926}, "sites": [["La", "2a", 0, 0, 0], ["Pd", "4d", 0, 0.5, 0.25], ["P", "4e", 0, 0, 0.3865]], "relaxed_in": "r²SCAN", "starting_structure": "a calculated one from the Materials Project"}, "ground_state": {"method": "r²SCAN", "program": "our DFT code", "energy_above_hull_meV_per_atom": 17, "magnetic_order": "none"}, "notes_on_the_results": {"notes": ["The remaining notes are on the crystal's structure and ground state.", "Learned potentials relaxed some other structures of this formula and put them higher, and DFT didn't calculate them, so one may still be lower."]}, "run_times": {"this_property": ["Our DFT code, r²SCAN single point with Bader charges (5 atoms, 972 k-points): 12 s on 4 vCPUs (AMD EPYC)."]}}